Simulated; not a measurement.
{"formula": "Sr5Al2As6", "space_group": "Pbam", "property": "lattice thermal conductivity", "of": {"temperature_K": 600}, "method": {"name": "the phonons' Boltzmann equation with three-phonon, four-phonon and isotope scattering, and wave-like tunnelling between branches, on forces from r²SCAN+rVV10", "program": "The DFT code, phono3py 4.13 and FourPhonon 1.3, with our own scripts for the force constants", "known_error": "In our test of r²SCAN near 300 K on 44 crystals that are bonded in three dimensions, it lay typically 13% above single crystals' measured values and 50% above polycrystals', and one in ten was off by a factor of 2."}, "notes": ["The crystal is taken as perfectly ordered, and any mixing of its elements on one kind of site, as in a solid solution, would usually lower the conductivity, and greatly if their masses differ widely.", "The conductivity is a mean over directions, for the perfect lattice as it is at 0 K, whether or not that survives to this temperature.", "The force constants were fitted to the forces in 54 randomly displaced supercells, with Born charges found by perturbation theory with r²SCAN.", "The strongest bonds set the cubic forces' share, which says little of a loosely held atom.", "The carriers' medians are weighted by the heat that each mode carries, and that of the free path needn't be the product of the other two. These medians follow whichever modes still carry the heat, so more scattering can raise them.", "Branches are counted from the lowest at each wavevector.", "The phonons' mesh has 195 wavevectors, and a listed mode's share of the heat is that of all its equivalent wavevectors together. The modes nearest Γ also stand for the longer waves that the mesh misses, so their shares, and those of the lowest frequencies, depend on the mesh.", "Tunnelling between branches is in the conductivity, and is left out of the shares of the heat and of the medians.", "An element's sites are numbered in the order in which the structure lists them.", "Wavevectors q are in the reciprocal axes of the conventional cell."], "caution": "The crystal's structure or ground state is in some doubt; see the notes after the results.", "structure": {"cell": {"a": 11.975, "b": 13.699, "c": 4.267}, "sites": [["Sr", "2a", 0, 0, 0], ["Sr", "4g", 0.0879, 0.2535, 0], ["Sr", "4g", 0.1747, 0.5118, 0], ["Al", "4h", 0.1741, 0.7094, 0.5], ["As", "4g", 0.1607, 0.8096, 0], ["As", "4h", 0.0097, 0.4085, 0.5], ["As", "4h", 0.1613, 0.1005, 0.5]], "relaxed_in": "r²SCAN+rVV10", "starting_structure": "a calculated one from the Alexandria database"}, "values": {"conductivity_W_per_m_K": 1.4, "conductivity_by_axis_W_per_m_K": {"a": 1.3, "b": 1.1, "c": 1.8}, "isotopically_pure_conductivity_W_per_m_K": 1.4, "conductivity_in_100_nm_grains_W_per_m_K": 1.2, "conductivity_by_axis_within_one_100_nm_grain_W_per_m_K": {"a": 1.1, "b": 0.88, "c": 1.5}, "frequency_below_which_heat_is_carried_in_100_nm_grains_cm-1": {"50%": 50, "90%": 124}, "percent_of_heat_by_the_lowest_three_branches_in_100_nm_grains": 47, "lattice_thermal_diffusivity_mm2_per_s": 0.93, "isochoric_heat_capacity_MJ_per_m3_K": 1.52, "heat_carriers": {"median_free_path_nm": 16, "median_speed_km_per_s": 2.5, "median_lifetime_ps": 5.7, "percent_of_heat_capacity_that_carries_half_the_heat": 0.75}, "frequency_below_which_heat_is_carried_cm-1": {"50%": 43, "90%": 117}, "percent_of_heat_by_frequency_cm-1": {"0 to 40": 46, "40 to 60": 20, "60 to 80": 10, "80 to 100": 8, "100 to 120": 7, "120 to 140": 4, "over 140": 5}, "percent_of_heat_by_branch": {"1": 17, "2": 20, "3": 18, "4": 5, "5": 7, "6": 1, "7 to 78": 31}, "modes_that_carry_the_most_heat": [{"branch": 3, "at": "q = (0, 0, 1/13)", "equivalent_wavevectors": 2, "frequency_cm-1": 28, "speed_km_per_s": 4.6, "lifetime_ps": 29, "percent_of_heat": 5.3}, {"branch": 3, "at": "q = (0, 1/3, 0)", "equivalent_wavevectors": 2, "frequency_cm-1": 36, "speed_km_per_s": 4.2, "lifetime_ps": 16, "percent_of_heat": 3.8}, {"branch": 3, "at": "q = (1/5, 0, 0)", "equivalent_wavevectors": 2, "frequency_cm-1": 27, "speed_km_per_s": 4.8, "lifetime_ps": 21, "percent_of_heat": 3.8}, {"branch": 2, "at": "q = (1/5, 0, 1/13)", "equivalent_wavevectors": 4, "frequency_cm-1": 25, "speed_km_per_s": 2.9, "lifetime_ps": 26, "percent_of_heat": 3.3}, {"branch": 1, "at": "q = (0, 1/3, 1/13)", "equivalent_wavevectors": 4, "frequency_cm-1": 26, "speed_km_per_s": 2.5, "lifetime_ps": 25, "percent_of_heat": 3.0}, {"branch": 1, "at": "q = (1/5, 1/3, 1/13)", "equivalent_wavevectors": 8, "frequency_cm-1": 30, "speed_km_per_s": 2.5, "lifetime_ps": 13, "percent_of_heat": 2.6}, {"branch": 2, "at": "q = (1/5, 1/3, 0)", "equivalent_wavevectors": 4, "frequency_cm-1": 29, "speed_km_per_s": 2.8, "lifetime_ps": 17, "percent_of_heat": 2.6}, {"branch": 3, "at": "q = (1/5, 0, 1/13)", "equivalent_wavevectors": 4, "frequency_cm-1": 38, "speed_km_per_s": 4.4, "lifetime_ps": 8.3, "percent_of_heat": 2.5}], "heat_capacity_weighted_anharmonic_linewidth_percent_of_frequency": 3.5, "cubic_forces_at_classical_thermal_displacements_percent_of_harmonic": 26, "four_phonon_percent_of_heat_carrying_phonons_scattering": 10, "tunnelling_percent_of_conductivity": 19}, "ground_state": {"method": "r²SCAN+rVV10", "program": "dft", "energy_above_hull_meV_per_atom": 19, "magnetic_order": "none"}, "notes_on_the_results": {"notes": ["The conductivity would be 10% higher without four-phonon scattering, and 1% lower in the relaxation-time approximation.", "Our own correction for the longest sound waves, which phono3py's mesh samples poorly, gives 13% of the conductivity.", "The grains' walls are taken to scatter every phonon. The conductivity in grains includes 0.27 W/(m K) of tunnelling, which was calculated again with the walls' scattering added to the modes' widths. The values by axis within one grain include tunnelling.", "Tunnelling isn't calculated again for the mean values without four-phonon scattering and with one isotope of each element, but is held at 0.27 W/(m K).", "By the fitted force constants, the lowest optical mode at Γ is 54 cm⁻¹, moving the atoms mostly along c, with 70% of its kinetic energy on Sr (54% on Sr1 and 12% on Sr3) and 27% on As (17% on As3); and the lowest mode of the waves that double the cell, at q = (0, 1/2, 0), is 31 cm⁻¹, moving the atoms mostly along c, with 49% of its kinetic energy on Sr (19% on Sr2 and 18% on Sr3) and 46% on As (16% on As2 and 16% on As3). Under 40 cm⁻¹ the fit can be off by tens of cm⁻¹, and can hide a weak instability. A mode can be low because its atoms are heavy, so these shares needn't show which atom is held most loosely.", "A separate calculation of its harmonic spectrum, by frozen waves, found no imaginary mode at its own wavevectors.", "The remaining notes are on the crystal's structure and ground state.", "In r²SCAN+rVV10, a gap as narrow as this crystal's is often half the real one, or less."]}, "run_times": {"this_property": ["Drawing of randomly displaced supercells: 2 s on 4 vCPUs (AMD EPYC).", "r²SCAN+rVV10 single point, 58 runs: from 14 s (78 atoms, 4 k-points) to 3.3 min (130 atoms, 2×2×2 k-mesh) on 16 vCPUs, summing to 49 min.", "r²SCAN DFPT permittivity and Born charges with their ground state (26 atoms, 56 k-points, further k-points of its own for the field's response): 6.4 min on 16 vCPUs (Intel Xeon).", "phono3py and FourPhonon, phonon Boltzmann transport with three-phonon scattering and randomly sampled four-phonon processes, after a fit of force constants to given forces (26 atoms, 195 three-phonon q-points): 6.3 min on 16 vCPUs (AMD EPYC).", "Together these used 16 vCPU-hours."]}}